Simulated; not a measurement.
{"formula": "Sc2Au8Zn", "space_group": "Immm", "property": "relaxed structure and formation energy", "method": {"name": "r²SCAN", "program": "our DFT code", "known_error": "On alloys and other crystals with few anions or none in our tests, it missed measured formation enthalpies by 0.05 eV per atom and volumes by 1.5% on average. Its competing phases and elements may have used any of our builds. Put on one zero, their energies agreed within 0.13 meV per atom in nine of ten, but about one magnetic run in fifty ended in another state."}, "notes": ["A learned potential took the relaxation's first steps, and DFT finished it. No distortion of lower symmetry was looked for, except any that an order of spins or orbitals brings, so the crystal may be unstable against one.", "The values with spin–orbit coupling rest on a further run, with no atom moved. All the others leave it out. In our tests on six compounds, our DFT code and VASP differed by 0.01 eV per atom on average in the coupling's effect on the formation energy.", "The hull is built from a list of measured and predicted phases of these elements, in the same method. Most of those were relaxed by a learned potential and then loosely by DFT, which in a few left the potential's cell as it was.", "In our tests the cohesive energies of 22 transition metals missed by 0.4 eV per atom on average, and a compound carries its elements' errors in proportion.", "The states at the Fermi level are averaged over about 0.1 eV.", "A label such as Au1 counts that element's sites, in the structure's order.", "The formation energy is relative to hcp Sc (ferromagnetic in r²SCAN, unlike the real metal; the moments lower that metal by about 40 meV per Sc atom), fcc Au and hcp Zn.", "Our list of phases has no other structure of this formula, so none was compared."], "structure": {"cell": {"a": 4.717, "b": 6.417, "c": 13.092}, "sites": [["Sc", "4i", 0, 0, 0.1972], ["Au", "4g", 0, 0.2261, 0], ["Au", "4j", 0.5, 0, 0.3254], ["Au", "8l", 0, 0.2806, 0.3669], ["Zn", "2c", 0.5, 0.5, 0]], "relaxed_in": "r²SCAN", "before_relaxation": {"source": "a calculated one from the Alexandria database", "space_group": "Immm", "cell": {"a": 4.742, "b": 6.447, "c": 13.333}, "sites": [["Sc", "4i", 0, 0, 0.1963], ["Au", "4g", 0, 0.226, 0], ["Au", "4j", 0.5, 0, 0.3257], ["Au", "8l", 0, 0.2787, 0.3652], ["Zn", "2c", 0.5, 0.5, 0]]}}, "values": {"formation_energy_eV_per_atom": -0.504, "energy_above_hull_meV_per_atom": 55, "cohesive_energy_eV_per_atom": 3.86, "band_gap_eV": 0.0, "states_at_fermi_level_per_eV_per_atom": 0.36, "unenhanced_sommerfeld_coefficient_mJ_per_K2_per_mol_of_atoms": 0.84, "density_g_per_cm3": 14.51, "volume_Å3_per_atom": 18.01, "magnetic_order": "none", "formation_energy_with_spin_orbit_eV_per_atom": -0.515, "band_gap_with_spin_orbit_eV": 0.0, "states_at_fermi_level_with_spin_orbit_per_eV_per_atom": 0.35, "dimensions_of_bonding": 3, "is_polar": false, "nearest_neighbours_Å": {"Au–Zn": 2.51, "Au–Au": 2.82, "Sc–Au": 2.86}, "neighbours": {"Sc": "12 Au at 2.86 to 3.22 Å [anticuboctahedron]", "Au1": "7 Au (2 at 2.88, 1 at 2.90 and 4 at 2.93 Å), 2 Zn at 2.94 Å and 2 Sc at 2.96 Å", "Au2": "8 Au (4 at 2.88 and 4 at 3.02 Å), 4 Sc (2 at 2.89 and 2 at 3.22 Å) and 2 Zn at 3.28 Å", "Au3": "1 Zn at 2.51 Å, 6 Au at 2.82 to 3.02 Å and 3 Sc (1 at 2.86 and 2 at 2.87 Å)", "Zn": "12 Au (4 at 2.51, 4 at 2.94 and 4 at 3.28 Å) [distorted cuboctahedron]"}, "shortest_distances_of_other_pairs_Å": {"Sc–Zn": 3.96}, "lowest_mixture_of_other_formulas": [{"formula": "ScAu4", "space_group": "I4/m", "share_of_atoms": 0.682, "formation_energy_eV_per_atom": -0.582, "structure_is_from": "the Materials Project"}, {"formula": "AuZn", "space_group": "P2_13", "share_of_atoms": 0.182, "formation_energy_eV_per_atom": -0.232, "structure_is_by_analogy": true}, {"formula": "ScAu2", "space_group": "I4/mmm", "share_of_atoms": 0.136, "formation_energy_eV_per_atom": -0.874, "structure_is_from": "the Materials Project"}], "energy_above_that_mixture_meV_per_atom": 55}, "notes_on_the_results": {"notes": ["The AuZn in the mixture lies 10 meV per atom below a measured form, which is in space group Pm-3m (COD 1510322).", "No lower state came from starting with parallel or opposed spins."]}, "run_times": {"relaxation_and_ground_state": ["The learned potential PET-MAD, first guess at the structure, which DFT may not use (11 atoms): 13 s on 4 vCPUs (AMD EPYC).", "Our DFT code, r²SCAN single point, 9 runs (11 atoms): from 14 s (160 k-points, light settings) to 38 s (480 k-points) on 4 vCPUs (Intel Xeon), summing to 3.4 min.", "Our DFT code, r²SCAN single point, 4 runs (22 atoms, spin-polarised, light settings): from 10 s (80 k-points) to 31 s (120 k-points) on 16 vCPUs, summing to 67 s.", "Our DFT code, r²SCAN relaxation, 2 runs (11 atoms): 8 s (192 k-points, 6 steps) and 13 s (480 k-points, 4 steps) on 16 vCPUs (AMD EPYC).", "Our DFT code, r²SCAN single point with band energies (11 atoms, 240 k-points, bands at 193 k-points): 10 s on 16 vCPUs (AMD EPYC).", "Our DFT code, r²SCAN single point with density of states (11 atoms, 135 k-points, 1,080-point k-mesh for the density of states): 21 s on 16 vCPUs (Intel Xeon).", "Our DFT code, r²SCAN+SOC single point with density of states (11 atoms, 135 k-points, 1,080-point k-mesh for the density of states): 26 s on 16 vCPUs (AMD EPYC).", "Together these used 53 vCPU-minutes."]}}